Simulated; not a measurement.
{"formula": "GdPa2O6", "space_group": "Immm", "property": "magnetic ground state among collinear orders", "method": {"name": "r²SCAN", "program": "dft", "known_error": "On compounds of Ce, Yb and the actinides in our tests, it told rightly whether a magnet has a net moment or is an antiferromagnet in 29 of 41, and gave moments to 30 of 43 that have no magnetic order. Its competing phases and elements may have used any of our builds. Put on one zero, their energies agreed within 0.13 meV per atom in nine of ten, but about one magnetic run in fifty ended in another state."}, "notes": ["The moments are spins alone, and a site's is that within a sphere whose radius is about 0.4 of its atom's shortest bond.", "The values with spin–orbit coupling rest on a further run, with no atom moved and the spins started along c. All the others leave it out.", "Few compounds of Pa have been made, so a missing competing phase is likelier than usual.", "A partly filled 5f shell has several states in r²SCAN, and a calculation can end in one that is up to 0.1 eV per atom above the lowest, with another gap and another ranking of the magnetic orders.", "The moments on protactinium are the spins alone, without the orbital moment, which opposes the spin and is usually as large or larger. The real moments on protactinium, and their order, may be quite different, or they may vanish.", "r²SCAN can give a metal moments that are too large, or that the real one lacks, and can choose the wrong order."], "caution": "Some of these results are doubtful; see the notes after them.", "values": {"magnetic_order": "ferrimagnetic", "kind_of_order_is_decided_in_this_method": false, "net_moment_μB_per_formula_unit": 6.0, "magnetisation_T": 0.58, "site_moments_μB": {"Gd": 6.87, "Pa": -0.39}, "spin_polarisation_at_fermi_level_percent": -95, "whole_band_gap_of_the_insulating_spin_eV": 3.64, "with_spin_orbit": {"sizes_of_spin_moments_μB": {"Gd": 6.84, "Pa": 0.26}, "net_spin_moment_μB_per_formula_unit": 6.28}, "without_it_on_the_same_k_points": {"sizes_of_spin_moments_μB": {"Gd": 6.87, "Pa": 0.39}, "net_spin_moment_μB_per_formula_unit": 6.0}, "list_of_orders": [{"order": "the ground state's order (spins opposed in none of the Pa–Pa pairs at 3.77 Å, none at 3.86 Å and all of the Gd–Pa pairs at 3.83 Å)", "energy_meV_per_magnetic_atom": -2.3}, {"order": "parallel spins", "energy_meV_per_magnetic_atom": 0}, {"order": "spins opposed in none of the Pa–Pa pairs at 3.77 Å, 2/3 at 3.86 Å and 4/5 of the Gd–Pa pairs at 3.83 Å", "energy_meV_per_magnetic_atom": 3.6}, {"order": "spins opposed in all of the Pa–Pa pairs at 3.77 Å, 1/3 at 3.86 Å and 2/5 of the Gd–Pa pairs at 3.83 Å", "energy_meV_per_magnetic_atom": 4.8}]}, "structure": {"cell": {"a": 3.865, "b": 5.439, "c": 11.429}, "sites": [["Gd", "2a", 0, 0, 0], ["Pa", "4i", 0, 0, 0.3349], ["O", "4h", 0, 0.2406, 0.5], ["O", "8l", 0, 0.2545, 0.171]], "relaxed_in": "r²SCAN", "starting_structure": "a guess, made by putting other elements into another crystal's structure, and relaxing or resizing it with learned potentials"}, "ground_state": {"method": "r²SCAN", "program": "dft", "energy_above_hull_meV_per_atom": 0}, "notes_on_the_results": {"notes": ["By their coarse meshes of k-points, the list's energies can be several meV off.", "The polarisation is averaged over about 0.1 eV, and is negative since it favours the minority spin.", "The magnetic order is undecided, since the lowest states are too close to rank with confidence. One of them has a net moment of 8.0 μB per formula unit, and the values are for another. Spins are parallel out to 3.77 Å, and opposed in all of the Gd–Pa pairs at 3.83 Å and in none of the Pa–Pa pairs at 3.86 Å.", "This is the lowest state found from 12 collinear starts. The list's distances and energies, per Gd or Pa atom, are from rougher runs with fewer k-points, on the structure relaxed from parallel spins. With the full k-points, and relaxed only where that promised a gain, this state lies 2.3 meV per Gd or Pa atom below parallel spins. Relaxing this order promised next to no gain, so its structure is the one to which the parallel start relaxed. The list leaves out further states, from +4.9 up.", "It is a half-metal, with its gap in the majority spin. The polarisation's average reaches an edge of that gap, so the polarisation isn't a half-metal's 100% in the other spin, and the crystal may only be near one. r²SCAN puts the filled 5f levels of protactinium too high and the empty ones too low, which can close a gap, and then makes its magnetic order and spin polarisation unreliable. Such salts are usually insulators, so the real crystal may well have a gap.", "Spin–orbit coupling takes the ground state's density of states at the Fermi level from 0.36 to 0.66 per eV per atom. So large a change may come from a sharp peak, and is then unreliable."]}}